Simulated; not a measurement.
{"formula": "YAu4Sn2", "space_group": "R-3m", "property": "relaxed structure and formation energy", "method": {"name": "r²SCAN", "program": "dft", "known_error": "On alloys and other crystals with few anions or none in our tests, it missed measured formation enthalpies by 0.05 eV per atom and volumes by 1.5% on average. Its competing phases and elements may have used any of our builds. Put on one zero, their energies agreed within 0.13 meV per atom in nine of ten, but about one magnetic run in fifty ended in another state."}, "notes": ["A learned potential took the relaxation's first steps, and DFT finished it. No distortion of lower symmetry was looked for, except any that an order of spins or orbitals brings, so the crystal may be unstable against one.", "The values with spin–orbit coupling rest on a further run, with no atom moved. All the others leave it out.", "The hull is built from a list of measured and predicted phases of these elements, in the same method. Most of those were relaxed by a learned potential and then loosely by DFT, which in a few left the potential's cell as it was.", "In our tests the cohesive energies of 22 transition metals missed by 0.4 eV per atom on average, and a compound carries its elements' errors in proportion.", "The states at the Fermi level are averaged over about 0.1 eV.", "A label such as Au1 counts that element's sites, in the structure's order.", "The formation energy is relative to hcp Y (ferromagnetic in r²SCAN, unlike the real metal; the moments lower that metal by about 40 meV per Y atom), fcc Au and grey Sn.", "Our list of phases has no other structure of this formula, so none was compared.", "r²SCAN puts grey tin, the reference for Sn, about 0.1 eV per atom too far below white tin, the metal (against the real difference in Mehl et al., arXiv:2010.07168). So a metal's formation energy can be about 0.1 eV too high for each Sn atom, as our fit to measured intermetallics also finds, with a wide scatter. That changes its energy above the hull only where elemental Sn is a competing phase."], "caution": "Some of these results are doubtful; see the notes after them.", "values": {"formation_energy_eV_per_atom": -0.398, "energy_above_hull_meV_per_atom": 91, "cohesive_energy_eV_per_atom": 3.87, "band_gap_eV": 0.0, "states_at_fermi_level_per_eV_per_atom": 0.43, "unenhanced_sommerfeld_coefficient_mJ_per_K2_per_mol_of_atoms": 1.01, "density_g_per_cm3": 11.99, "volume_Å3_per_atom": 22.05, "magnetic_order": "none", "formation_energy_with_spin_orbit_eV_per_atom": -0.395, "band_gap_with_spin_orbit_eV": 0.0, "states_at_fermi_level_with_spin_orbit_per_eV_per_atom": 0.42, "dimensions_of_bonding": 3, "is_polar": false, "nearest_neighbours_Å": {"Au–Sn": 2.74, "Y–Au": 3.06}, "neighbours": {"Y": "8 Au (6 at 3.06 and 2 at 3.38 Å) and 6 Sn at 3.49 Å", "Au1": "4 Sn (1 at 2.74 and 3 at 2.90 Å), 6 Au (3 at 3.11 and 3 at 3.25 Å) and 1 Y at 3.38 Å", "Au2": "3 Sn at 2.76 Å, 3 Y at 3.06 Å and 3 Au at 3.25 Å", "Sn": "7 Au (1 at 2.74, 3 at 2.76 and 3 at 2.90 Å) and 3 Y at 3.49 Å"}, "lowest_mixture_of_other_formulas": [{"formula": "AuSn", "space_group": "P6_3/mmc", "share_of_atoms": 0.476, "formation_energy_eV_per_atom": -0.13, "structure_is_from": "the Materials Project"}, {"formula": "YAu3", "space_group": "Pmmn", "share_of_atoms": 0.381, "formation_energy_eV_per_atom": -0.759, "structure_is_from": "the Materials Project"}, {"formula": "YAuSn", "space_group": "F-43m", "share_of_atoms": 0.143, "formation_energy_eV_per_atom": -0.963, "structure_is_by_analogy": true}], "energy_above_that_mixture_meV_per_atom": 91}, "structure": {"cell": {"a": 4.616, "c": 25.097}, "sites": [["Y", "3a", 0, 0, 0], ["Au", "6c", 0, 0, 0.1346], ["Au", "6c", 0, 0, 0.3936], ["Sn", "6c", 0, 0, 0.2438]], "relaxed_in": "r²SCAN", "before_relaxation": {"source": "a calculated one from the Alexandria database", "space_group": "R-3m", "cell": {"a": 4.734, "c": 24.559}, "sites": [["Y", "3a", 0, 0, 0], ["Au", "6c", 0, 0, 0.1311], ["Au", "6c", 0, 0, 0.3909], ["Sn", "6c", 0, 0, 0.2445]]}}, "notes_on_the_results": {"notes": ["In a separate calculation of its elastic constants at 0 K, a strain lowered the structure's energy, so it came out mechanically unstable. These values are for it undistorted.", "The YAuSn in the mixture lies 51 meV per atom below a measured form, which is in space group P6_3mc (COD 1510305).", "No lower state came from starting with parallel spins."]}, "run_times": {"relaxation_and_ground_state": ["The learned potential PET-MAD, first guess at the structure, which DFT may not use (7 atoms): 12 s on 4 vCPUs (Intel Xeon).", "r²SCAN single point, 5 runs (7 atoms): from 6 s (256 k-points, light settings) to 10 s (256 k-points, spin-polarised, light settings) on 4 vCPUs (AMD EPYC), summing to 40 s.", "r²SCAN relaxation (7 atoms, 256 k-points, 5 steps): 12 s on 4 vCPUs (AMD EPYC).", "r²SCAN single point with band energies (7 atoms, 338 k-points, bands at 154 k-points): 39 s on 4 vCPUs (Intel Xeon).", "r²SCAN single point with density of states (7 atoms, 196 k-points, 1,568-point k-mesh for the density of states): 20 s on 4 vCPUs (Intel Xeon).", "r²SCAN+SOC single point with density of states (7 atoms, 196 k-points, 1,568-point k-mesh for the density of states): 20 s on 16 vCPUs (AMD EPYC).", "Together these used 14 vCPU-minutes."]}}